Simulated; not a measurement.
{"formula": "Na3EuTi2Nb2O12", "space_group": "P1", "property": "Mössbauer parameters", "of": {"nucleus": "151Eu"}, "method": {"name": "r²SCAN", "program": "dft", "known_error": "In our tests its isomer shifts missed 26 measured ones by 1.3 mm/s on average, of a range of 14."}, "notes": ["The parameters are for atoms at rest. Velocities are for the γ ray of 21.54 keV. The coupling is eQVzz, for the ground level's tabulated quadrupole moment Q of +903 mb (Stone, IAEA, INDC(NDS)-0833, 2021).", "The isomer shift is against EuF₃, from the density at the nucleus by a straight line that is fitted to the measured shifts of 26 sites. It spreads the shifts of Eu(II) about half as widely again as they are measured. For Eu(III) it has held only in oxides and a fluoride. Beside Cl and Br, r²SCAN left that ion partly divalent, and its shift 4 mm/s too low. We haven't compared this nucleus's calculated couplings with measured ones.", "Spin–orbit coupling is left out, which can move the gradients at and beside Eu. In our tests it moved some heavy elements' by next to nothing, and Bi's in Bi₂Se₃ by over half.", "The gradients are those of the magnetic state, whose order, uneven filling of the orbitals or slight distortion can give a site a gradient or an asymmetry that the structure's symmetry forbids.", "The remaining notes are on the crystal's structure and ground state.", "r²SCAN puts Eu's filled 4f levels too high, which narrows the gap of a compound of divalent Eu or closes it, and its volume can be 5% too small. It also binds trivalent Eu too weakly, by about 0.6 eV for each Eu atom beyond its usual error, in our test against measurement.", "Beside the open 4f shell of trivalent Ce, Eu or Yb, the gap in r²SCAN usually opens at the 4f levels, and was 4 to 8 times too narrow in our tests on five oxides.", "r²SCAN can choose the wrong magnetic order, or give one to a crystal that really has none."], "caution": "The crystal's structure or ground state is in some doubt; see the notes after the results.", "values": {"sites": {"Eu": {"isomer_shift_mm_per_s": 0.5, "quadrupole_coupling_mm_per_s": null}}}, "structure": {"cell": {"a": 5.433, "b": 5.499, "c": 7.726, "alpha": 90, "beta": 89.92, "gamma": 90.04}, "sites": [["Na", "1a", 0, 0, 0], ["Na", "1a", 0.003, 0.9496, 0.5017], ["Na", "1a", 0.4897, 0.4885, 0.0032], ["Eu", "1a", 0.4909, 0.4405, 0.5022], ["Ti", "1a", -0.0084, 0.4694, 0.2575], ["Ti", "1a", 0.5057, 0.969, 0.7506], ["Nb", "1a", -0.0067, 0.4765, 0.7616], ["Nb", "1a", 0.5022, 0.9701, 0.24], ["O", "1a", 0.0493, 0.4651, 0.0041], ["O", "1a", 0.204, 0.2157, 0.2993], ["O", "1a", 0.2047, 0.2144, 0.7032], ["O", "1a", 0.2875, 0.6972, 0.2897], ["O", "1a", 0.2888, 0.6998, 0.7137], ["O", "1a", 0.4238, 0.9953, 0.999], ["O", "1a", 0.5576, 0.0038, 0.5032], ["O", "1a", 0.6889, 0.2929, 0.7682], ["O", "1a", 0.6918, 0.2945, 0.2364], ["O", "1a", 0.7816, 0.7888, 0.7869], ["O", "1a", 0.7856, 0.786, 0.2131], ["O", "1a", 0.9127, 0.5212, 0.4994]], "relaxed_in": "r²SCAN", "starting_structure": "a calculated one from the Materials Project"}, "ground_state": {"method": "r²SCAN", "program": "dft", "energy_above_hull_meV_per_atom": 11, "magnetic_order": "ferromagnetic", "kind_of_order_is_decided_in_this_method": false}, "notes_on_the_results": {"notes": ["At Eu the calculation gives a quadrupole coupling eQVzz of +8.25 mm/s, from Vzz = +6.57 at 48° to its shortest bond (to O) and η = 0.35, with Vzz in 10²¹ V/m².", "No quadrupole coupling is given as a value, since the f shell isn't half full, and this calculation can't be relied on for which of its orbitals are filled.", "No hyperfine field is given, since in our tests at Eu and Gd its contact part was 3 to 8 times the whole measured field.", "The remaining notes are on the crystal's structure and ground state.", "Its Eu has a moment of about 6 μB, which marks it as trivalent, or nearly so. The real trivalent ion has no moment in its ground state, since its orbital moment, which is left out here, cancels its spin. r²SCAN also puts its one empty majority-spin 4f level at or just above the Fermi level, which closes any real gap or makes it far too narrow.", "The magnetic order is undecided, since the lowest states are too close to rank with confidence."]}, "run_times": {"this_property": ["r²SCAN single point with electric field gradients (20 atoms, 196 k-points, spin-polarised): 3.2 min on 16 vCPUs (Intel Xeon)."]}}